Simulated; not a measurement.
{"formula": "KNaSnS3", "space_group": "Cmcm", "property": "Mössbauer parameters", "of": {"nucleus": "119Sn"}, "method": {"name": "r²SCAN+rVV10", "program": "dft", "known_error": "In our tests its isomer shifts missed 27 measured ones by 0.12 mm/s on average, and its splittings were typically a quarter off, and too large for tin(II)."}, "notes": ["The parameters are for atoms at rest. Velocities are for the γ ray of 23.87 keV. The splitting has the sign of eQVzz, for the excited level's tabulated quadrupole moment Q of −132 mb (Stone, IAEA, INDC(NDS)-0833, 2021).", "The isomer shift is against CaSnO₃ or SnO₂, from the density at the nucleus by a straight line that is fitted to the measured shifts of 27 sites. How well it ranks similar crystals hasn't been tested.", "Spin–orbit coupling is left out, which can move the gradients at and beside Sn. In our tests it moved some heavy elements' by next to nothing, and Bi's in Bi₂Se₃ by over half.", "The remaining notes are on the crystal's structure and ground state.", "The gap in r²SCAN+rVV10 is typically 20 to 30% too narrow, by our tests."], "values": {"sites": {"Sn": {"isomer_shift_mm_per_s": 1.36, "quadrupole_splitting_mm_per_s": 1.67, "Vzz_1e21_V_per_m2": -19.6, "asymmetry": 0.42, "Vzz_axis": "along c"}}}, "structure": {"cell": {"a": 3.962, "b": 14.507, "c": 11.17}, "sites": [["K", "4c", 0, 0.2591, 0.25], ["Na", "4a", 0, 0, 0], ["Sn", "4c", 0, 0.5448, 0.25], ["S", "4c", 0, 0.9365, 0.25], ["S", "8f", 0, 0.3683, 0.575]], "relaxed_in": "r²SCAN+rVV10", "starting_structure": "a calculated one from the Alexandria database"}, "ground_state": {"method": "r²SCAN+rVV10", "program": "dft", "energy_above_hull_meV_per_atom": 69, "magnetic_order": "none"}, "notes_on_the_results": {"notes": ["By Löwdin's projections, Sn's valence shell holds 1.17 s and 2.08 p electrons, of which the p orbital along the axis of Vzz holds 0.73 electrons, and the two across it 0.68 each on average. These counts move charge from anions to cations, so they compare only between sites with like neighbours, and to about 0.03 electron. In our tests an imbalance of under 0.2 electron followed the gradient poorly. In a few test crystals an s electron was worth about +3.6 mm/s of shift, and a p electron −0.4."]}, "run_times": {"this_property": ["r²SCAN+rVV10 single point with electric field gradients (12 atoms, 144 k-points): 25 s on 4 vCPUs (Intel Xeon).", "r²SCAN+rVV10 single point (12 atoms, 144 k-points): 59 s on 4 vCPUs (Intel Xeon).", "Together these used 5.6 vCPU-minutes."]}}